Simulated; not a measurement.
{"material": "Fd-3m LuRh₂(111) on Fd-3m HfMo₂(111)", "family": "joints between two conductors", "design": {"substrate": "HfMo2", "film": "LuRh2", "fit": 1}, "method": "One abrupt interface between two stoichiometric slabs in vacuum, at 0 K, with the film strained to the substrate. Indices are on the axes of each space group's standard setting. Each crystal was relaxed beforehand in r²SCAN+rVV10 in VASP. The learned potential PET-MAD ranked its faces and endings, and with D3 chose the arrangement, and but for magnetic metals and some other magnets set the film's thinning and inner displacements and each slab's far face, which DFT holds as they are. r²SCAN+rVV10 in our DFT code (PAW, 480 eV, dipole correction) relaxed up to 6 Å on each side of the interface, and the same atoms of each slab alone, for up to three pairs of endings. The values are those of the pair with the highest work of separation less the cost of its two cuts, which is the potential's less what the bare slabs gain in DFT.", "check_against_measurements": {"summary": "The works were compared with published values for 30 pairs. The 6 pairs of solid elements, whose values rest on estimated surface energies, were 0.27 J/m² off (root mean square), but the 24 of a metal on a carbide, nitride or boride, mostly measured as liquid drops and then raised by 28% (the median by which the solid metals' calculated surface energies exceed their liquids' measured surface tensions), were 1.3 J/m² too high on average, and their differences hardly beat predicting none (1.15 against 1.26 J/m²). The work functions of 41 faces, nearly all of elements, were 0.31 eV off, and 0.11 eV too low on average. Works between other compounds, and the distance, are unchecked. About a fifth of the library was added after this comparison: most of its magnets, ordered alloys and semimetals, every crystal of over 24 atoms, and those with Pr, Nd or a noble gas.", "properties": {"work of separation": {"bar": "missed, with an error in a change of 1.18 J/m², against a bar of 0.45 and 1.44 for predicting no change", "least_change_taken_as_resolved": "1.45 J/m²"}, "contact potential": {"bar": "missed, with an error in a change of 0.41 eV, against a bar of 0.30 and 0.82 for predicting no change", "least_change_taken_as_resolved": "0.45 eV"}}}, "known_limit": "Where our DFT code holds a lanthanide's 4f shell in the core, it uses pslibrary's PAW files with an added f projector. That projector was set by agreement with VASP, so a repeat in VASP isn't wholly independent.", "warnings": ["The 4f electrons of Lu are held in the core, as for a trivalent atom, by pslibrary's PAW files with an added f projector that was set by agreement with VASP.", "Nothing tests how far the two crystals would react in time, or whether this interface could be grown. Other faces, endings or oxygen contents can give very different values."], "substrate": {"formula": "HfMo2", "space_group": "Fd-3m", "lattice_lengths_A": [7.535, 7.535, 7.535], "face": "(111)", "cells_in_the_ending": 1, "outer_planes_before_relaxing": "Hf, Mo at 0.5 Å, Hf at 1.1 Å, Mo₃ at 2.7 Å", "on_the_relaxed_bare_face": "each element's outermost atom lies at a depth of 0.0 Å for Hf and 0.5 Å for Mo", "bare_work_function_eV": 3.71}, "film": {"formula": "LuRh2", "space_group": "Fd-3m", "lattice_lengths_A": [7.389, 7.389, 7.389], "face": "(111)", "cells_in_the_ending": 1, "outer_planes_before_relaxing": "Rh₃, Lu at 1.6 Å, Rh at 2.1 Å, Lu at 2.7 Å", "on_the_relaxed_bare_face": "each element's outermost atom lies at a depth of 0.0 Å for Rh and 1.1 Å for Lu", "note": "The lattice lengths are the unstrained crystal's, and the bare levels the strained film's.", "bare_work_function_eV": 5.22}, "fit": "1 cell of LuRh₂(111) on 1 of HfMo₂(111), with [1-10] along [10-1], in 24.6 Å² and 36 atoms; the film is strained by +2.0% and +2.0% in the plane and −1.3% along its normal", "values": {"work_of_separation_J_per_m2": 5.81, "shortest_distance_across_A": 2.55, "contact_potential_eV": 1.51}, "standard_errors": {}, "definitions": {"work_of_separation_J_per_m2": "The energy to part the interface into two relaxed slabs, with the film still strained.", "shortest_distance_across_A": "The shortest distance between an atom of the substrate and one of the film.", "contact_potential_eV": "The film's work function less the substrate's, on the bare faces that join."}, "search": ["the learned potential PET-MAD, with D3's dispersion, relaxed 126 placings of 9 pairs of endings, and has a work of separation of 6.13 J/m² for this one", "HfMo₂ ends, before relaxing and in one cell of its face, in Hf, Mo at 0.5 Å, Hf at 1.1 Å, Mo₃ at 2.7 Å", "LuRh₂ ends, before relaxing and in one cell of its face, in Rh₃, Lu at 1.6 Å, Rh at 2.1 Å, Lu at 2.7 Å"], "other_endings": ["in the same DFT with HfMo₂ ending in Mo₃, Hf at 1.6 Å, Mo at 2.2 Å, Hf at 2.7 Å, which ranks 0.61 J/m² behind: contact potential +0.48 eV and work of separation 5.17 J/m², with a bare work function of 4.75 eV for HfMo₂ and Rh–Mo nearest across (its joined cell's furthest atom, of Rh, moved 1.25 Å; less sure, for a rearranged joined cell)", "in the same DFT with HfMo₂ ending in Mo₃, Hf at 1.6 Å, Mo at 2.2 Å, Hf at 2.7 Å and LuRh₂ ending in Lu, Rh at 0.5 Å, Lu at 1.1 Å, Rh₃ at 2.7 Å, which ranks 0.63 J/m² behind: contact potential −0.91 eV and work of separation 5.15 J/m², with a bare work function of 4.75 eV for HfMo₂, a bare work function of 3.84 eV for LuRh₂ and Rh–Mo nearest across (its joined cell's furthest atom, of Lu, moved 0.15 Å)"], "bonding": "shortest distance across 2.55 Å (Rh–Mo, the film's atom first); contacts within 1.17 times their covalent radii and 0.7 Å of both atoms' shortest: Rh–Mo 12.2 per nm² at 2.55 Å, Rh–Hf 36.6 per nm² at 2.94–3.04 Å, Lu–Hf 4.1 per nm² at 3.12 Å", "structure": {"cell_A": [[5.328, 0.0, 0.0], [-2.664, 4.614, 0.0], [0.0, 0.0, 38.4]], "symbols": "Mo Mo Mo Hf Mo Hf Mo Mo Mo Hf Mo Hf Mo Mo Mo Hf Mo Hf Lu Rh Lu Rh Rh Rh Lu Rh Lu Rh Rh Rh Lu Rh Lu Rh Rh Rh", "substrate_atoms": 18, "positions_from_the_learned_potential_A": [[4.04, 0.74, 7.44], [1.29, 0.74, 7.44], [2.66, 3.13, 7.45], [-0.0, 3.08, 8.92], [2.66, 1.54, 9.5], [5.33, 0.0, 10.04], [1.33, 2.31, 11.64], [-1.33, 2.31, 11.64], [-0.0, 4.61, 11.63], [-0.0, 0.0, 13.25], [-0.0, 3.07, 13.81], [2.66, 1.54, 14.33], [-1.32, 3.83, 15.96], [1.32, 3.84, 15.96], [-0.0, 1.54, 15.96], [2.67, 1.54, 17.58], [2.66, 4.61, 18.05], [0.0, 3.07, 18.65], [-0.0, 3.08, 30.96], [2.66, 1.54, 30.71], [-2.66, 4.61, 29.91], [3.98, 2.3, 28.55], [2.66, 0.02, 28.55], [1.35, 2.3, 28.55], [0.0, 0.01, 26.83], [0.0, 3.08, 26.45], [2.67, 1.55, 25.91], [1.31, 3.87, 24.3], [0.01, 1.55, 24.3], [-1.34, 3.84, 24.31], [2.66, 1.54, 22.74], [2.66, 4.61, 22.19], [0.0, 3.08, 21.77], [1.36, 0.78, 20.07], [2.65, 3.04, 20.06], [3.97, 0.79, 20.06]], "relaxed_positions_A": [[4.04, 0.74, 7.44], [1.29, 0.74, 7.44], [2.66, 3.13, 7.45], [-0.0, 3.08, 8.92], [2.66, 1.54, 9.5], [5.33, 0.0, 10.04], [1.33, 2.31, 11.64], [-1.33, 2.31, 11.64], [-0.0, 4.61, 11.63], [0.0, 0.0, 13.25], [0.0, 3.07, 13.82], [2.66, 1.54, 14.35], [-1.33, 3.84, 15.97], [1.33, 3.84, 15.98], [-0.0, 1.54, 15.98], [2.67, 1.54, 17.6], [2.66, 4.61, 18.11], [0.0, 3.07, 18.66], [0.01, 3.07, 30.97], [2.67, 1.53, 30.73], [-2.65, 4.6, 29.92], [3.99, 2.29, 28.56], [2.67, 0.01, 28.56], [1.36, 2.29, 28.56], [0.01, -0.01, 26.84], [0.01, 3.07, 26.46], [2.68, 1.53, 25.92], [1.32, 3.85, 24.33], [0.0, 1.55, 24.33], [-1.33, 3.84, 24.34], [2.66, 1.54, 22.75], [2.66, 4.62, 22.24], [-0.0, 3.08, 21.78], [1.36, 0.78, 20.12], [2.66, 3.05, 20.12], [3.97, 0.79, 20.12]], "largest_force_eV_per_A": 0.031}, "run_times": ["structure search with the learned potential PET-MAD and D3 (36 atoms): 157 s on 16 vCPUs (AMD EPYC).", "r²SCAN+rVV10 relaxation of a slab in our DFT code, 5 runs (18 to 36 atoms): 53 to 214 s each on 16 vCPUs (AMD EPYC, Intel Xeon).", "r²SCAN+rVV10 single point of a slab in our DFT code, 5 runs (18 to 36 atoms): 44 to 239 s each on 16 vCPUs (AMD EPYC).", "r²SCAN+rVV10 relaxation of a slab in our DFT code, 2 runs (18 atoms): 31 to 86 s each on 16 vCPUs (AMD EPYC, Intel Xeon).", "r²SCAN+rVV10 single point of a slab in our DFT code, 2 runs (18 atoms): 25 to 27 s each on 16 vCPUs (AMD EPYC)."]}